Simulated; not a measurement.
{"material": "amorphous Dy₁O₀.₉₁N₀.₃₉ on 4H-SiC", "family": "amorphous insulators on GaN and silicon carbide", "design": {"channel": "4H-SiC", "host": "Dy", "guest": null, "share": 0.4, "nitrogen": 0.3}, "what": "one periodic stack of amorphous Dy₁O₀.₉₁N₀.₃₉ and 4H-SiC(0001), with two interfaces", "formula": "Dy41C120H24N19O45Si120", "method": "Quenched from the melt with the learned potential PET-MAD, and partly relaxed in r²SCAN (our DFT code) with the channel's inner planes held. The barriers use this stack's line-up, HSE06 edges for the channel, and dielectric-dependent PBE0 edges for the vibrating glass. The channel is two mirrored halves, whose backs are capped with hydrogen and face each other across a gap.", "check_against_measurements": {"summary": "Barriers for holes were compared with 18 photoemission values from three groups, mostly of simple oxides on GaN. A change of insulator within one group's values was 0.63 eV off, against 1.03 eV for predicting no change, but among the metal oxides alone it was hardly better than predicting no change. Barriers for electrons failed the same check (1.6 eV off, no better than no change), and oxynitrides, the interface's own dipole and the other properties are unchecked.", "properties": {"barrier for holes": {"bar": "missed, with an error in a change of 0.63 eV, where 0.5 was allowed and predicting no change gives 1.03", "least_change_taken_as_resolved": "0.65 eV"}}, "failed": {"barrier for electrons": "an error in a change of 1.63 eV, against a bar of 0.50 and 1.60 for predicting no change"}}, "known_limit": "Against 12 measured cases on GaN and SiC, ten of this method's conduction edges were within about 0.8 eV, as often high as low. MgO's was about 3 eV too low, and that of an oxide of Al and Ti 1.5 eV too high. So a change in the barrier for electrons between insulators was no better than predicting none. Where our DFT code holds a lanthanide's 4f shell in the core, it uses pslibrary's PAW files with an added f projector. That projector was set by agreement with VASP, so a repeat in VASP isn't wholly independent.", "caveats": ["The learned potential treated Dy as Y. DFT has Dy with its 4f shell in the core, so the edges leave out any 4f levels.", "By our own rule, a cell is partly crystallised if its cations' strongest Bragg peak is over half a perfect crystal's. Glassy ones have 0.15 to 0.4 of it, and some lie between.", "The hybrid's gaps of these glasses can miss those of real films by about 2 eV either way. Silica's is 9.9 eV against a measured 8.9 (Afanas'ev and Stesmans, 2000), and MgO's barriers on GaN are 2.3 eV for holes and 0.1 for electrons, against a measured 1.2 and 2.8 (Supardan and colleagues, 2019)."], "quench_ps": 13.8, "partly_crystallised": false, "strongest_bragg_peak_of_the_cations": 0.342, "barriers_ev": {"electrons": -0.119, "holes": 0.205}, "r2scan_gap_at_one_k_point_ev": 1.062, "largest_force_left_ev_angstrom": 0.387, "structure_from_learned_potential": {"lattice_angstrom": [[9.228, 5.328, 0.0], [-9.228, 5.328, 0.0], [0.0, 0.0, 47.308]], "sites_fractional": [["Si", 0.9842, 0.4863, 0.5802], ["Si", 0.165, 0.8264, 0.5801], ["Si", 0.005, 0.0001, 0.5793], ["Si", 0.1656, 0.3378, 0.5825], ["Si", 0.3367, 0.6686, 0.5803], ["Si", 0.3324, 0.1756, 0.5798], ["Si", 0.5006, 0.5024, 0.5779], ["Si", 0.6692, 0.8381, 0.5818], ["Si", 0.5024, 0.0085, 0.583], ["Si", 0.662, 0.342, 0.5785], ["Si", 0.8369, 0.6674, 0.5736], ["Si", 0.8367, 0.165, 0.5799], ["C", 0.1629, 0.6597, 0.5675], ["C", 0.3314, 0.0015, 0.5682], ["C", 0.166, 0.1712, 0.5663], ["C", 0.3335, 0.5021, 0.5665], ["C", 0.5014, 0.8388, 0.5676], ["C", 0.4968, 0.3357, 0.5645], ["C", 0.6686, 0.6704, 0.5657], ["C", 0.8355, 0.999, 0.5664], ["C", 0.669, 0.1721, 0.5677], ["C", 0.8304, 0.4992, 0.5638], ["C", 0.0051, 0.8345, 0.5652], ["C", 0.9992, 0.3307, 0.566], ["Si", 0.1662, 0.6651, 0.5269], ["Si", 0.3331, 0.0001, 0.5272], ["Si", 0.1664, 0.1682, 0.5266], ["Si", 0.3325, 0.4999, 0.5265], ["Si", 0.5004, 0.8349, 0.5272], ["Si", 0.4989, 0.3333, 0.5255], ["Si", 0.6668, 0.6676, 0.5257], ["Si", 0.8336, 0.0001, 0.5265], ["Si", 0.6669, 0.1672, 0.527], ["Si", 0.833, 0.4993, 0.5249], ["Si", 0.0015, 0.8339, 0.5254], ["Si", 0.0002, 0.3326, 0.5265], ["C", 0.1667, 0.5, 0.5129], ["C", 0.3333, 0.8333, 0.5129], ["C", 0.1667, 1.0, 0.5129], ["C", 0.3333, 0.3333, 0.5129], ["C", 0.5, 0.6667, 0.5129], ["C", 0.5, 0.1667, 0.5129], ["C", 0.6667, 0.5, 0.5129], ["C", 0.8333, 0.8333, 0.5129], ["C", 0.6667, 1.0, 0.5129], ["C", 0.8333, 0.3333, 0.5129], ["C", 0.0, 0.6667, 0.5129], ["C", 0.0, 0.1667, 0.5129], ["Si", 0.1667, 0.5, 0.4728], ["Si", 0.3333, 0.8333, 0.4728], ["Si", 0.1667, 1.0, 0.4728], ["Si", 0.3333, 0.3333, 0.4728], ["Si", 0.5, 0.6667, 0.4728], ["Si", 0.5, 0.1667, 0.4728], ["Si", 0.6667, 0.5, 0.4728], ["Si", 0.8333, 0.8333, 0.4728], ["Si", 0.6667, 1.0, 0.4728], ["Si", 0.8333, 0.3333, 0.4728], ["Si", 0.0, 0.6667, 0.4728], ["Si", 0.0, 0.1667, 0.4728], ["C", 0.1667, 0.6667, 0.4595], ["C", 0.3333, 0.0, 0.4595], ["C", 0.1667, 0.1667, 0.4595], ["C", 0.3333, 0.5, 0.4595], ["C", 0.5, 0.8333, 0.4595], ["C", 0.5, 0.3333, 0.4595], ["C", 0.6667, 0.6667, 0.4595], ["C", 0.8333, 0.0, 0.4595], ["C", 0.6667, 0.1667, 0.4595], ["C", 0.8333, 0.5, 0.4595], ["C", 0.0, 0.8333, 0.4595], ["C", 0.0, 0.3333, 0.4595], ["Si", 0.1667, 0.6667, 0.4196], ["Si", 0.3333, 0.0, 0.4196], ["Si", 0.1667, 0.1667, 0.4196], ["Si", 0.3333, 0.5, 0.4196], ["Si", 0.5, 0.8333, 0.4196], ["Si", 0.5, 0.3333, 0.4196], ["Si", 0.6667, 0.6667, 0.4196], ["Si", 0.8333, 0.0, 0.4196], ["Si", 0.6667, 0.1667, 0.4196], ["Si", 0.8333, 0.5, 0.4196], ["Si", 0.0, 0.8333, 0.4196], ["Si", 0.0, 0.3333, 0.4196], ["C", 1.0, 0.5, 0.4064], ["C", 0.1667, 0.8333, 0.4064], ["C", 0.0, 0.0, 0.4064], ["C", 0.1667, 0.3333, 0.4064], ["C", 0.3333, 0.6667, 0.4064], ["C", 0.3333, 0.1667, 0.4064], ["C", 0.5, 0.5, 0.4064], ["C", 0.6667, 0.8333, 0.4064], ["C", 0.5, 1.0, 0.4064], ["C", 0.6667, 0.3333, 0.4064], ["C", 0.8333, 0.6667, 0.4064], ["C", 0.8333, 0.1667, 0.4064], ["Si", 1.0, 0.5, 0.3664], ["Si", 0.1667, 0.8333, 0.3664], ["Si", 0.0, 0.0, 0.3664], ["Si", 0.1667, 0.3333, 0.3664], ["Si", 0.3333, 0.6667, 0.3664], ["Si", 0.3333, 0.1667, 0.3664], ["Si", 0.5, 0.5, 0.3664], ["Si", 0.6667, 0.8333, 0.3664], ["Si", 0.5, 1.0, 0.3664], ["Si", 0.6667, 0.3333, 0.3664], ["Si", 0.8333, 0.6667, 0.3664], ["Si", 0.8333, 0.1667, 0.3664], ["C", 0.1667, 0.6667, 0.353], ["C", 0.3333, 0.0, 0.353], ["C", 0.1667, 0.1667, 0.353], ["C", 0.3333, 0.5, 0.353], ["C", 0.5, 0.8333, 0.353], ["C", 0.5, 0.3333, 0.353], ["C", 0.6667, 0.6667, 0.353], ["C", 0.8333, 0.0, 0.353], ["C", 0.6667, 0.1667, 0.353], ["C", 0.8333, 0.5, 0.353], ["C", 0.0, 0.8333, 0.353], ["C", 0.0, 0.3333, 0.353], ["H", 0.1667, 0.6667, 0.3304], ["H", 0.3333, 0.0, 0.3304], ["H", 0.1667, 0.1667, 0.3304], ["H", 0.3333, 0.5, 0.3304], ["H", 0.5, 0.8333, 0.3304], ["H", 0.5, 0.3333, 0.3304], ["H", 0.6667, 0.6667, 0.3304], ["H", 0.8333, 0.0, 0.3304], ["H", 0.6667, 0.1667, 0.3304], ["H", 0.8333, 0.5, 0.3304], ["H", 0.0, 0.8333, 0.3304], ["H", 0.0, 0.3333, 0.3304], ["Si", 0.0029, 0.5122, 0.9993], ["Si", 0.1562, 0.8427, 0.9974], ["Si", 0.0002, 0.0034, 0.0079], ["Si", 0.1681, 0.3377, 0.9993], ["Si", 0.3295, 0.6701, 0.9995], ["Si", 0.3376, 0.1715, 0.9988], ["Si", 0.5004, 0.5011, 0.0], ["Si", 0.673, 0.8344, 0.9952], ["Si", 0.4989, 0.0008, 0.007], ["Si", 0.6634, 0.3342, 0.9985], ["Si", 0.8271, 0.6635, 0.0003], ["Si", 0.8328, 0.171, 0.9962], ["C", 0.1676, 0.6776, 0.0128], ["C", 0.3313, 0.0022, 0.0125], ["C", 0.1697, 0.1707, 0.013], ["C", 0.3327, 0.5036, 0.0128], ["C", 0.503, 0.8341, 0.0116], ["C", 0.5, 0.335, 0.0135], ["C", 0.6647, 0.6689, 0.0132], ["C", 0.832, 0.0044, 0.0119], ["C", 0.6668, 0.169, 0.0126], ["C", 0.831, 0.4992, 0.013], ["C", 0.993, 0.8325, 0.0147], ["C", 0.0002, 0.3381, 0.0115], ["Si", 0.1667, 0.6686, 0.0527], ["Si", 0.3326, 0.0001, 0.0534], ["Si", 0.168, 0.1686, 0.0538], ["Si", 0.3328, 0.5007, 0.0529], ["Si", 0.5008, 0.8323, 0.0531], ["Si", 0.5006, 0.3341, 0.0531], ["Si", 0.6663, 0.6673, 0.0528], ["Si", 0.8321, 0.0003, 0.0531], ["Si", 0.6677, 0.1683, 0.0534], ["Si", 0.8325, 0.4995, 0.0529], ["Si", 0.9985, 0.8317, 0.0542], ["Si", 0.0, 0.3345, 0.0522], ["C", 0.1667, 0.5, 0.0664], ["C", 0.3333, 0.8333, 0.0664], ["C", 0.1667, 1.0, 0.0664], ["C", 0.3333, 0.3333, 0.0664], ["C", 0.5, 0.6667, 0.0664], ["C", 0.5, 0.1667, 0.0664], ["C", 0.6667, 0.5, 0.0664], ["C", 0.8333, 0.8333, 0.0664], ["C", 0.6667, 1.0, 0.0664], ["C", 0.8333, 0.3333, 0.0664], ["C", 0.0, 0.6667, 0.0664], ["C", 0.0, 0.1667, 0.0664], ["Si", 0.1667, 0.5, 0.1064], ["Si", 0.3333, 0.8333, 0.1064], ["Si", 0.1667, 1.0, 0.1064], ["Si", 0.3333, 0.3333, 0.1064], ["Si", 0.5, 0.6667, 0.1064], ["Si", 0.5, 0.1667, 0.1064], ["Si", 0.6667, 0.5, 0.1064], ["Si", 0.8333, 0.8333, 0.1064], ["Si", 0.6667, 1.0, 0.1064], ["Si", 0.8333, 0.3333, 0.1064], ["Si", 0.0, 0.6667, 0.1064], ["Si", 0.0, 0.1667, 0.1064], ["C", 0.1667, 0.6667, 0.1198], ["C", 0.3333, 0.0, 0.1198], ["C", 0.1667, 0.1667, 0.1198], ["C", 0.3333, 0.5, 0.1198], ["C", 0.5, 0.8333, 0.1198], ["C", 0.5, 0.3333, 0.1198], ["C", 0.6667, 0.6667, 0.1198], ["C", 0.8333, 0.0, 0.1198], ["C", 0.6667, 0.1667, 0.1198], ["C", 0.8333, 0.5, 0.1198], ["C", 0.0, 0.8333, 0.1198], ["C", 0.0, 0.3333, 0.1198], ["Si", 0.1667, 0.6667, 0.1597], ["Si", 0.3333, 0.0, 0.1597], ["Si", 0.1667, 0.1667, 0.1597], ["Si", 0.3333, 0.5, 0.1597], ["Si", 0.5, 0.8333, 0.1597], ["Si", 0.5, 0.3333, 0.1597], ["Si", 0.6667, 0.6667, 0.1597], ["Si", 0.8333, 0.0, 0.1597], ["Si", 0.6667, 0.1667, 0.1597], ["Si", 0.8333, 0.5, 0.1597], ["Si", 0.0, 0.8333, 0.1597], ["Si", 0.0, 0.3333, 0.1597], ["C", 1.0, 0.5, 0.1729], ["C", 0.1667, 0.8333, 0.1729], ["C", 0.0, 0.0, 0.1729], ["C", 0.1667, 0.3333, 0.1729], ["C", 0.3333, 0.6667, 0.1729], ["C", 0.3333, 0.1667, 0.1729], ["C", 0.5, 0.5, 0.1729], ["C", 0.6667, 0.8333, 0.1729], ["C", 0.5, 1.0, 0.1729], ["C", 0.6667, 0.3333, 0.1729], ["C", 0.8333, 0.6667, 0.1729], ["C", 0.8333, 0.1667, 0.1729], ["Si", 1.0, 0.5, 0.2129], ["Si", 0.1667, 0.8333, 0.2129], ["Si", 0.0, 0.0, 0.2129], ["Si", 0.1667, 0.3333, 0.2129], ["Si", 0.3333, 0.6667, 0.2129], ["Si", 0.3333, 0.1667, 0.2129], ["Si", 0.5, 0.5, 0.2129], ["Si", 0.6667, 0.8333, 0.2129], ["Si", 0.5, 1.0, 0.2129], ["Si", 0.6667, 0.3333, 0.2129], ["Si", 0.8333, 0.6667, 0.2129], ["Si", 0.8333, 0.1667, 0.2129], ["C", 0.1667, 0.6667, 0.2262], ["C", 0.3333, 0.0, 0.2262], ["C", 0.1667, 0.1667, 0.2262], ["C", 0.3333, 0.5, 0.2262], ["C", 0.5, 0.8333, 0.2262], ["C", 0.5, 0.3333, 0.2262], ["C", 0.6667, 0.6667, 0.2262], ["C", 0.8333, 0.0, 0.2262], ["C", 0.6667, 0.1667, 0.2262], ["C", 0.8333, 0.5, 0.2262], ["C", 0.0, 0.8333, 0.2262], ["C", 0.0, 0.3333, 0.2262], ["H", 0.1667, 0.6667, 0.2488], ["H", 0.3333, 0.0, 0.2488], ["H", 0.1667, 0.1667, 0.2488], ["H", 0.3333, 0.5, 0.2488], ["H", 0.5, 0.8333, 0.2488], ["H", 0.5, 0.3333, 0.2488], ["H", 0.6667, 0.6667, 0.2488], ["H", 0.8333, 0.0, 0.2488], ["H", 0.6667, 0.1667, 0.2488], ["H", 0.8333, 0.5, 0.2488], ["H", 0.0, 0.8333, 0.2488], ["H", 0.0, 0.3333, 0.2488], ["N", 0.7161, 0.079, 0.8819], ["Dy", 0.3593, 0.46, 0.6449], ["N", 0.9261, 0.2339, 0.8121], ["N", 0.8249, 0.1719, 0.9609], ["O", 0.3368, 0.196, 0.6139], ["N", 0.4209, 0.8381, 0.8398], ["O", 0.2735, 0.6105, 0.7922], ["Dy", 0.159, 0.0283, 0.7599], ["N", 0.5062, 0.027, 0.6195], ["N", 0.6451, 0.6044, 0.7904], ["N", 0.9386, 0.4571, 0.6148], ["O", 0.4379, 0.4806, 0.7291], ["O", 0.3405, 0.6699, 0.6156], ["O", 0.9689, 0.6222, 0.7876], ["Dy", 0.1218, 0.594, 0.6369], ["Dy", 0.4434, 0.9544, 0.882], ["Dy", 0.6965, 0.0682, 0.8322], ["Dy", 0.6874, 0.5036, 0.9333], ["Dy", 0.0256, 0.242, 0.8756], ["O", 0.3393, 0.6328, 0.6744], ["O", 0.501, 0.4945, 0.9657], ["N", 0.184, 0.7814, 0.8905], ["Dy", 0.0108, 0.3671, 0.9418], ["O", 0.0187, 0.9886, 0.6132], ["O", 0.7738, 0.8084, 0.7246], ["Dy", 0.5173, 0.7433, 0.8056], ["O", 0.7979, 0.4016, 0.9132], ["Dy", 0.1733, 0.3774, 0.8086], ["O", 0.2589, 0.9094, 0.7847], ["O", 0.8269, 0.6612, 0.9662], ["Dy", 0.2824, 0.2661, 0.9319], ["O", 0.3605, 0.9402, 0.6759], ["O", 0.3638, 0.1227, 0.876], ["O", 0.0536, 0.1409, 0.7348], ["Dy", 0.862, 0.0345, 0.7041], ["Dy", 0.2292, 0.7362, 0.6986], ["O", 0.778, 0.1636, 0.7314], ["O", 0.9866, 0.261, 0.683], ["Dy", 0.176, 0.6919, 0.7614], ["N", 0.0949, 0.4447, 0.8987], ["Dy", 0.4917, 0.6583, 0.9386], ["O", 0.6692, 0.2689, 0.6819], ["O", 0.3184, 0.3111, 0.68], ["O", 0.0552, 0.8646, 0.8401], ["Dy", 0.8624, 0.0799, 0.7729], ["Dy", 0.7318, 0.2605, 0.6358], ["O", 0.8015, 0.5378, 0.8474], ["Dy", 0.1935, 0.3493, 0.713], ["Dy", 0.8963, 0.7349, 0.6942], ["O", 0.4506, 0.9774, 0.9291], ["Dy", 0.5155, 0.8511, 0.6439], ["O", 0.1145, 0.5148, 0.7266], ["O", 0.3856, 0.8368, 0.7329], ["N", 0.6377, 0.6037, 0.6746], ["N", 0.476, 0.4449, 0.9078], ["Dy", 0.0063, 0.1407, 0.641], ["N", 0.4711, 0.1932, 0.7419], ["O", 0.839, 0.1529, 0.6149], ["Dy", 0.4969, 0.0601, 0.7791], ["O", 0.3319, 0.6759, 0.9647], ["Dy", 0.8323, 0.737, 0.8247], ["O", 0.1766, 0.3374, 0.9645], ["O", 0.1593, 0.8093, 0.6153], ["Dy", 0.1332, 0.9624, 0.8804], ["Dy", 0.9615, 0.5611, 0.8827], ["O", 0.7768, 0.5202, 0.723], ["N", 0.6896, 0.8295, 0.9596], ["O", 0.3388, 0.1756, 0.9651], ["Dy", 0.4471, 0.3519, 0.8657], ["O", 0.6514, 0.3664, 0.6121], ["Dy", 0.9248, 0.8774, 0.9441], ["N", 0.0614, 0.0979, 0.9071], ["O", 0.5161, 0.5164, 0.6122], ["O", 0.631, 0.2232, 0.8115], ["O", 0.4837, 0.7511, 0.8973], ["N", 0.129, 0.8702, 0.9633], ["Dy", 0.4774, 0.3869, 0.7678], ["N", 0.6367, 0.9595, 0.7874], ["Dy", 0.5507, 0.7011, 0.7066], ["Dy", 0.5393, 0.0566, 0.7101], ["O", 0.074, 0.5457, 0.8422], ["O", 0.6296, 0.9259, 0.6869], ["O", 0.6542, 0.3254, 0.9642], ["O", 0.0219, 0.5395, 0.9653], ["O", 0.9497, 0.9436, 0.6732], ["Dy", 0.285, 0.5916, 0.8718], ["N", 0.2594, 0.3819, 0.8518], ["O", 0.7156, 0.8407, 0.8413], ["O", 0.9431, 0.9146, 0.7804], ["N", 0.673, 0.8311, 0.6175], ["Dy", 0.8303, 0.6926, 0.7591], ["O", 0.8304, 0.745, 0.9071], ["N", 0.1638, 0.3469, 0.6187], ["O", 0.0135, 0.6182, 0.6765], ["Dy", 0.549, 0.3847, 0.6993], ["Dy", 0.882, 0.3859, 0.7094], ["Dy", 0.2371, 0.7871, 0.9374], ["O", 0.0711, 0.8035, 0.7309], ["Dy", 0.3005, 0.0132, 0.6372], ["O", 0.2574, 0.2602, 0.7823], ["Dy", 0.1949, 0.7749, 0.8262], ["Dy", 0.7157, 0.8686, 0.8865], ["Dy", 0.6671, 0.1666, 0.9308], ["Dy", 0.7254, 0.6713, 0.6308], ["Dy", 0.8569, 0.4242, 0.8149]]}, "structure_after_r2scan": {"lattice_angstrom": [[9.228, 5.328, 0.0], [-9.228, 5.328, 0.0], [0.0, 0.0, 47.308]], "sites_fractional": [["Si", 0.9875, 0.4915, 0.5805], ["Si", 0.1683, 0.8307, 0.5808], ["Si", 0.001, 0.9969, 0.5784], ["Si", 0.166, 0.3354, 0.5822], ["Si", 0.3334, 0.6687, 0.58], ["Si", 0.3319, 0.1719, 0.5803], ["Si", 0.5028, 0.5048, 0.5784], ["Si", 0.6704, 0.8392, 0.5817], ["Si", 0.5023, 0.0075, 0.5833], ["Si", 0.6595, 0.3395, 0.5786], ["Si", 0.8356, 0.6675, 0.5694], ["Si", 0.8368, 0.1669, 0.5788], ["C", 0.1628, 0.6629, 0.5672], ["C", 0.3335, 0.0027, 0.5678], ["C", 0.1654, 0.1684, 0.5666], ["C", 0.3336, 0.5021, 0.5669], ["C", 0.5012, 0.8378, 0.5679], ["C", 0.4952, 0.3354, 0.565], ["C", 0.6692, 0.672, 0.5655], ["C", 0.8347, 0.0001, 0.5658], ["C", 0.6685, 0.1717, 0.5676], ["C", 0.8293, 0.4988, 0.5643], ["C", 0.0046, 0.8332, 0.565], ["C", 0.0009, 0.3334, 0.5661], ["Si", 0.1663, 0.6657, 0.5269], ["Si", 0.3339, 0.0003, 0.5272], ["Si", 0.1665, 0.168, 0.5267], ["Si", 0.3322, 0.4993, 0.5267], ["Si", 0.5004, 0.8351, 0.5273], ["Si", 0.4981, 0.3327, 0.5258], ["Si", 0.6665, 0.6678, 0.525], ["Si", 0.8333, 0.0004, 0.5262], ["Si", 0.6663, 0.1669, 0.5269], ["Si", 0.8329, 0.4987, 0.5247], ["Si", 0.0019, 0.834, 0.5248], ["Si", 0.0012, 0.3334, 0.5266], ["C", 0.1667, 0.5, 0.5129], ["C", 0.3333, 0.8333, 0.5129], ["C", 0.1667, 1.0, 0.5129], ["C", 0.3333, 0.3333, 0.5129], ["C", 0.5, 0.6667, 0.5129], ["C", 0.5, 0.1667, 0.5129], ["C", 0.6667, 0.5, 0.5129], ["C", 0.8333, 0.8333, 0.5129], ["C", 0.6667, 1.0, 0.5129], ["C", 0.8333, 0.3333, 0.5129], ["C", 0.0, 0.6667, 0.5129], ["C", 0.0, 0.1667, 0.5129], ["Si", 0.1667, 0.5, 0.4728], ["Si", 0.3333, 0.8333, 0.4728], ["Si", 0.1667, 1.0, 0.4728], ["Si", 0.3333, 0.3333, 0.4728], ["Si", 0.5, 0.6667, 0.4728], ["Si", 0.5, 0.1667, 0.4728], ["Si", 0.6667, 0.5, 0.4728], ["Si", 0.8333, 0.8333, 0.4728], ["Si", 0.6667, 1.0, 0.4728], ["Si", 0.8333, 0.3333, 0.4728], ["Si", 0.0, 0.6667, 0.4728], ["Si", 0.0, 0.1667, 0.4728], ["C", 0.1667, 0.6667, 0.4595], ["C", 0.3333, 0.0, 0.4595], ["C", 0.1667, 0.1667, 0.4595], ["C", 0.3333, 0.5, 0.4595], ["C", 0.5, 0.8333, 0.4595], ["C", 0.5, 0.3333, 0.4595], ["C", 0.6667, 0.6667, 0.4595], ["C", 0.8333, 0.0, 0.4595], ["C", 0.6667, 0.1667, 0.4595], ["C", 0.8333, 0.5, 0.4595], ["C", 0.0, 0.8333, 0.4595], ["C", 0.0, 0.3333, 0.4595], ["Si", 0.1667, 0.6667, 0.4196], ["Si", 0.3333, 0.0, 0.4196], ["Si", 0.1667, 0.1667, 0.4196], ["Si", 0.3333, 0.5, 0.4196], ["Si", 0.5, 0.8333, 0.4196], ["Si", 0.5, 0.3333, 0.4196], ["Si", 0.6667, 0.6667, 0.4196], ["Si", 0.8333, 0.0, 0.4196], ["Si", 0.6667, 0.1667, 0.4196], ["Si", 0.8333, 0.5, 0.4196], ["Si", 0.0, 0.8333, 0.4196], ["Si", 0.0, 0.3333, 0.4196], ["C", 1.0, 0.5, 0.4064], ["C", 0.1667, 0.8333, 0.4064], ["C", 0.0, 0.0, 0.4064], ["C", 0.1667, 0.3333, 0.4064], ["C", 0.3333, 0.6667, 0.4064], ["C", 0.3333, 0.1667, 0.4064], ["C", 0.5, 0.5, 0.4064], ["C", 0.6667, 0.8333, 0.4064], ["C", 0.5, 1.0, 0.4064], ["C", 0.6667, 0.3333, 0.4064], ["C", 0.8333, 0.6667, 0.4064], ["C", 0.8333, 0.1667, 0.4064], ["Si", 1.0, 0.5, 0.3664], ["Si", 0.1667, 0.8333, 0.3664], ["Si", 0.0, 0.0, 0.3664], ["Si", 0.1667, 0.3333, 0.3664], ["Si", 0.3333, 0.6667, 0.3664], ["Si", 0.3333, 0.1667, 0.3664], ["Si", 0.5, 0.5, 0.3664], ["Si", 0.6667, 0.8333, 0.3664], ["Si", 0.5, 1.0, 0.3664], ["Si", 0.6667, 0.3333, 0.3664], ["Si", 0.8333, 0.6667, 0.3664], ["Si", 0.8333, 0.1667, 0.3664], ["C", 0.1667, 0.6667, 0.353], ["C", 0.3333, 0.0, 0.353], ["C", 0.1667, 0.1667, 0.353], ["C", 0.3333, 0.5, 0.353], ["C", 0.5, 0.8333, 0.353], ["C", 0.5, 0.3333, 0.353], ["C", 0.6667, 0.6667, 0.353], ["C", 0.8333, 0.0, 0.353], ["C", 0.6667, 0.1667, 0.353], ["C", 0.8333, 0.5, 0.353], ["C", 0.0, 0.8333, 0.353], ["C", 0.0, 0.3333, 0.353], ["H", 0.1667, 0.6667, 0.3304], ["H", 0.3333, 0.0, 0.3304], ["H", 0.1667, 0.1667, 0.3304], ["H", 0.3333, 0.5, 0.3304], ["H", 0.5, 0.8333, 0.3304], ["H", 0.5, 0.3333, 0.3304], ["H", 0.6667, 0.6667, 0.3304], ["H", 0.8333, 0.0, 0.3304], ["H", 0.6667, 0.1667, 0.3304], ["H", 0.8333, 0.5, 0.3304], ["H", 0.0, 0.8333, 0.3304], ["H", 0.0, 0.3333, 0.3304], ["Si", 0.006, 0.5094, 0.9989], ["Si", 0.1575, 0.8406, 0.9972], ["Si", 0.9995, 0.0004, 0.0074], ["Si", 0.1665, 0.3326, 0.9986], ["Si", 0.3317, 0.6659, 0.0003], ["Si", 0.3378, 0.1701, 0.9984], ["Si", 0.5016, 0.5027, 0.9985], ["Si", 0.6829, 0.8377, 0.9979], ["Si", 0.4989, 0.998, 0.0072], ["Si", 0.6626, 0.3303, 0.9993], ["Si", 0.827, 0.6583, 0.9995], ["Si", 0.8306, 0.1673, 0.9974], ["C", 0.1691, 0.6751, 0.0128], ["C", 0.3317, 0.0008, 0.0125], ["C", 0.1695, 0.1675, 0.013], ["C", 0.3325, 0.4988, 0.0126], ["C", 0.5051, 0.8328, 0.0122], ["C", 0.5003, 0.336, 0.0129], ["C", 0.6663, 0.666, 0.0134], ["C", 0.8357, 0.0065, 0.014], ["C", 0.6656, 0.1664, 0.0136], ["C", 0.8331, 0.4961, 0.0127], ["C", 0.9926, 0.8296, 0.0141], ["C", 0.0007, 0.3358, 0.0116], ["Si", 0.1669, 0.6683, 0.0526], ["Si", 0.3327, 0.9999, 0.0533], ["Si", 0.1677, 0.1679, 0.0536], ["Si", 0.3327, 0.4994, 0.0526], ["Si", 0.5011, 0.8324, 0.0533], ["Si", 0.5004, 0.3345, 0.0526], ["Si", 0.6664, 0.666, 0.0527], ["Si", 0.8334, 0.0012, 0.0538], ["Si", 0.6673, 0.1676, 0.0537], ["Si", 0.8327, 0.499, 0.0526], ["Si", 0.9978, 0.8312, 0.0539], ["Si", 0.0002, 0.334, 0.052], ["C", 0.1667, 0.5, 0.0664], ["C", 0.3333, 0.8333, 0.0664], ["C", 0.1667, 1.0, 0.0664], ["C", 0.3333, 0.3333, 0.0664], ["C", 0.5, 0.6667, 0.0664], ["C", 0.5, 0.1667, 0.0664], ["C", 0.6667, 0.5, 0.0664], ["C", 0.8333, 0.8333, 0.0664], ["C", 0.6667, 1.0, 0.0664], ["C", 0.8333, 0.3333, 0.0664], ["C", 0.0, 0.6667, 0.0664], ["C", 0.0, 0.1667, 0.0664], ["Si", 0.1667, 0.5, 0.1064], ["Si", 0.3333, 0.8333, 0.1064], ["Si", 0.1667, 1.0, 0.1064], ["Si", 0.3333, 0.3333, 0.1064], ["Si", 0.5, 0.6667, 0.1064], ["Si", 0.5, 0.1667, 0.1064], ["Si", 0.6667, 0.5, 0.1064], ["Si", 0.8333, 0.8333, 0.1064], ["Si", 0.6667, 1.0, 0.1064], ["Si", 0.8333, 0.3333, 0.1064], ["Si", 0.0, 0.6667, 0.1064], ["Si", 0.0, 0.1667, 0.1064], ["C", 0.1667, 0.6667, 0.1198], ["C", 0.3333, 0.0, 0.1198], ["C", 0.1667, 0.1667, 0.1198], ["C", 0.3333, 0.5, 0.1198], ["C", 0.5, 0.8333, 0.1198], ["C", 0.5, 0.3333, 0.1198], ["C", 0.6667, 0.6667, 0.1198], ["C", 0.8333, 0.0, 0.1198], ["C", 0.6667, 0.1667, 0.1198], ["C", 0.8333, 0.5, 0.1198], ["C", 0.0, 0.8333, 0.1198], ["C", 0.0, 0.3333, 0.1198], ["Si", 0.1667, 0.6667, 0.1597], ["Si", 0.3333, 0.0, 0.1597], ["Si", 0.1667, 0.1667, 0.1597], ["Si", 0.3333, 0.5, 0.1597], ["Si", 0.5, 0.8333, 0.1597], ["Si", 0.5, 0.3333, 0.1597], ["Si", 0.6667, 0.6667, 0.1597], ["Si", 0.8333, 0.0, 0.1597], ["Si", 0.6667, 0.1667, 0.1597], ["Si", 0.8333, 0.5, 0.1597], ["Si", 0.0, 0.8333, 0.1597], ["Si", 0.0, 0.3333, 0.1597], ["C", 1.0, 0.5, 0.1729], ["C", 0.1667, 0.8333, 0.1729], ["C", 0.0, 0.0, 0.1729], ["C", 0.1667, 0.3333, 0.1729], ["C", 0.3333, 0.6667, 0.1729], ["C", 0.3333, 0.1667, 0.1729], ["C", 0.5, 0.5, 0.1729], ["C", 0.6667, 0.8333, 0.1729], ["C", 0.5, 1.0, 0.1729], ["C", 0.6667, 0.3333, 0.1729], ["C", 0.8333, 0.6667, 0.1729], ["C", 0.8333, 0.1667, 0.1729], ["Si", 1.0, 0.5, 0.2129], ["Si", 0.1667, 0.8333, 0.2129], ["Si", 0.0, 0.0, 0.2129], ["Si", 0.1667, 0.3333, 0.2129], ["Si", 0.3333, 0.6667, 0.2129], ["Si", 0.3333, 0.1667, 0.2129], ["Si", 0.5, 0.5, 0.2129], ["Si", 0.6667, 0.8333, 0.2129], ["Si", 0.5, 1.0, 0.2129], ["Si", 0.6667, 0.3333, 0.2129], ["Si", 0.8333, 0.6667, 0.2129], ["Si", 0.8333, 0.1667, 0.2129], ["C", 0.1667, 0.6667, 0.2262], ["C", 0.3333, 0.0, 0.2262], ["C", 0.1667, 0.1667, 0.2262], ["C", 0.3333, 0.5, 0.2262], ["C", 0.5, 0.8333, 0.2262], ["C", 0.5, 0.3333, 0.2262], ["C", 0.6667, 0.6667, 0.2262], ["C", 0.8333, 0.0, 0.2262], ["C", 0.6667, 0.1667, 0.2262], ["C", 0.8333, 0.5, 0.2262], ["C", 0.0, 0.8333, 0.2262], ["C", 0.0, 0.3333, 0.2262], ["H", 0.1667, 0.6667, 0.2488], ["H", 0.3333, 0.0, 0.2488], ["H", 0.1667, 0.1667, 0.2488], ["H", 0.3333, 0.5, 0.2488], ["H", 0.5, 0.8333, 0.2488], ["H", 0.5, 0.3333, 0.2488], ["H", 0.6667, 0.6667, 0.2488], ["H", 0.8333, 0.0, 0.2488], ["H", 0.6667, 0.1667, 0.2488], ["H", 0.8333, 0.5, 0.2488], ["H", 0.0, 0.8333, 0.2488], ["H", 0.0, 0.3333, 0.2488], ["N", 0.724, 0.0109, 0.877], ["Dy", 0.381, 0.3904, 0.6435], ["N", 0.9221, 0.1688, 0.8085], ["N", 0.8111, 0.163, 0.9622], ["O", 0.3347, 0.1877, 0.6151], ["N", 0.4388, 0.7842, 0.8383], ["O", 0.2727, 0.5504, 0.7923], ["Dy", 0.1522, 0.9558, 0.7578], ["N", 0.5087, 0.0235, 0.62], ["N", 0.6409, 0.5337, 0.7867], ["N", 0.9428, 0.4595, 0.615], ["O", 0.4345, 0.4085, 0.7271], ["O", 0.3306, 0.6696, 0.615], ["O", 0.961, 0.5501, 0.7852], ["Dy", 0.1317, 0.5214, 0.6385], ["Dy", 0.4478, 0.8878, 0.8819], ["Dy", 0.6864, 0.0041, 0.8283], ["Dy", 0.6664, 0.4742, 0.9325], ["Dy", 0.9939, 0.1533, 0.8762], ["O", 0.333, 0.5554, 0.6749], ["O", 0.5076, 0.5121, 0.9637], ["N", 0.17, 0.7221, 0.8926], ["Dy", 0.9933, 0.3481, 0.9413], ["O", 0.0035, 0.9721, 0.6121], ["O", 0.7737, 0.7394, 0.7218], ["Dy", 0.5244, 0.6763, 0.8026], ["O", 0.8035, 0.3717, 0.9151], ["Dy", 0.1693, 0.3094, 0.808], ["O", 0.2566, 0.84, 0.7831], ["O", 0.8233, 0.643, 0.9655], ["Dy", 0.2587, 0.233, 0.9299], ["O", 0.3594, 0.8796, 0.6746], ["O", 0.3726, 0.0474, 0.871], ["O", 0.0551, 0.0651, 0.7305], ["Dy", 0.8604, 0.9598, 0.7012], ["Dy", 0.2304, 0.6719, 0.6981], ["O", 0.7805, 0.0913, 0.7289], ["O", 0.9921, 0.201, 0.6824], ["Dy", 0.1714, 0.6216, 0.7604], ["N", 0.0812, 0.3628, 0.898], ["Dy", 0.5254, 0.7076, 0.9406], ["O", 0.6687, 0.2058, 0.6813], ["O", 0.3229, 0.2264, 0.6775], ["O", 0.0596, 0.7878, 0.8385], ["Dy", 0.8615, 0.0126, 0.7704], ["Dy", 0.7298, 0.254, 0.6352], ["O", 0.8062, 0.4715, 0.8454], ["Dy", 0.1961, 0.2799, 0.7114], ["Dy", 0.8915, 0.6544, 0.6924], ["O", 0.4635, 0.9143, 0.9298], ["Dy", 0.5073, 0.8327, 0.6423], ["O", 0.1164, 0.4438, 0.7268], ["O", 0.3838, 0.7766, 0.7323], ["N", 0.6318, 0.5378, 0.6722], ["N", 0.4633, 0.3536, 0.9051], ["Dy", 0.9943, 0.126, 0.638], ["N", 0.4777, 0.1328, 0.7399], ["O", 0.8401, 0.1548, 0.6138], ["Dy", 0.4914, 0.9898, 0.7762], ["O", 0.3389, 0.6683, 0.9659], ["Dy", 0.8434, 0.6675, 0.82], ["O", 0.1631, 0.3192, 0.9639], ["O", 0.1681, 0.8281, 0.6153], ["Dy", 0.1442, 0.9082, 0.8769], ["Dy", 0.9655, 0.4994, 0.8802], ["O", 0.7759, 0.4526, 0.7211], ["N", 0.7221, 0.8499, 0.9633], ["O", 0.3389, 0.1723, 0.9647], ["Dy", 0.4437, 0.275, 0.8631], ["O", 0.6462, 0.3587, 0.6123], ["Dy", 0.9151, 0.8534, 0.9415], ["N", 0.0608, 0.0308, 0.9052], ["O", 0.5286, 0.528, 0.6123], ["O", 0.6276, 0.1584, 0.8081], ["O", 0.4661, 0.6842, 0.8953], ["N", 0.1306, 0.8615, 0.9628], ["Dy", 0.4707, 0.3159, 0.7667], ["N", 0.636, 0.8925, 0.7838], ["Dy", 0.5457, 0.6319, 0.7035], ["Dy", 0.5446, 0.9925, 0.7092], ["O", 0.0835, 0.4803, 0.8416], ["O", 0.626, 0.8587, 0.685], ["O", 0.6438, 0.3088, 0.9652], ["O", 0.0325, 0.535, 0.9647], ["O", 0.9181, 0.8502, 0.6682], ["Dy", 0.2737, 0.5008, 0.872], ["N", 0.2528, 0.3019, 0.8505], ["O", 0.7144, 0.7589, 0.8342], ["O", 0.941, 0.8432, 0.7781], ["N", 0.6812, 0.8346, 0.6174], ["Dy", 0.8239, 0.6216, 0.7562], ["O", 0.7518, 0.6968, 0.9126], ["N", 0.1648, 0.3372, 0.6193], ["O", 0.0102, 0.5332, 0.6781], ["Dy", 0.5498, 0.3154, 0.7001], ["Dy", 0.888, 0.3205, 0.7087], ["Dy", 0.2215, 0.7512, 0.9395], ["O", 0.0697, 0.7346, 0.7284], ["Dy", 0.3084, 0.0046, 0.6416], ["O", 0.2467, 0.1913, 0.7797], ["Dy", 0.2112, 0.7082, 0.8245], ["Dy", 0.6832, 0.7826, 0.8778], ["Dy", 0.6452, 0.1464, 0.9344], ["Dy", 0.7515, 0.6937, 0.6345], ["Dy", 0.8557, 0.3553, 0.8128]]}, "definitions": "The barrier for holes is the channel's valence edge less the insulator's, and that for electrons is the insulator's conduction edge less the channel's. By our own rule, the glass's valence edge passes over one filled level for every 20 anions, which in oxides usually puts it 0.2 to 0.7 eV under the highest, and with nitrogen can put it further. Its conduction edge passes over up to as many empty levels that are spread over fewer than ten atoms.", "run_times": ["r²SCAN and HSE06 on the channel's crystal in our DFT code (8 atoms): 8 s on 16 vCPUs (Intel Xeon).", "melt, quench and vibrations of the glass with PET-MAD, 6 runs (99 atoms): 1,450 to 2,124 s each on 4 vCPUs (AMD EPYC).", "r²SCAN relaxation of the glass in our DFT code, 6 runs (99 atoms): 302 to 860 s each on 16 vCPUs (Intel Xeon).", "levels of the glass in our DFT code, once with HSE06 and twice with dielectric-dependent PBE0, 6 runs (99 atoms): 347 to 723 s each on 16 vCPUs (Intel Xeon).", "melt and quench of the insulator on the channel with PET-MAD, 10 runs (273 atoms): 664 to 1,235 s each on 16 vCPUs (AMD EPYC, Intel Xeon).", "r²SCAN relaxation of the stack in our DFT code, 10 runs (369 atoms): 326 to 943 s each on 16 vCPUs (Intel Xeon)."]}